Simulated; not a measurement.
{"formula": "CrNi6Rh", "space_group": "P-6m2", "property": "optical response and colour of a metal", "method": {"name": "r²SCAN", "program": "dft", "known_error": "In our tests on 21 metals, its reflectance near 633 nm missed the measured one by 4 percentage points in the median, but by 19 to 28 in copper, TiN and AuAl₂, and in an earlier test by 38 in VN."}, "notes": ["The spectrum is that of independent particles, without local fields or spin–orbit coupling. The free electrons' damping isn't calculated, but taken as 0.1 eV. The transitions between bands are smeared by 0.1 eV, and their lifetimes, which would smooth peaks and dips, are left out.", "A reflectance is a flat surface's at normal incidence, and the colour is that of its mirror reflection in daylight. They and ε are means over polarisations. The film is free-standing and has that mean ε, and the sunlight is AM1.5G. The sphere is far smaller than the wavelength, and a value for a range is a mean over photon energy.", "These are the figures of the magnetic order that is given, and can change much with that order. The plasma energy and colour can be far off if the moments are false.", "The lowest plasmon is taken as the first energy at which ε₁ rises through zero with an ε₂ under 2, or under 5 if that zero is sharp.", "The remaining notes are on the crystal's structure and ground state.", "r²SCAN puts the magnetic metals Cr, Fe and Co too low in energy beside many of their compounds, so one that has been made can seem unstable, most of all where that element is among its competing phases.", "r²SCAN can give a metal moments that are too large, or that the real one lacks, and can choose the wrong order."], "caution": "The crystal's structure or ground state is in some doubt; see the notes after the results.", "values": {"unscreened_plasma_energy_of_free_electrons_eV": 3.67, "least_unscreened_plasma_energy_over_polarisations_eV": 2.97, "polarisation_of_plasmon_and_onset": "across c", "lowest_plasmon_eV": null, "interband_onset_eV": null, "reflectance_percent": {"450 nm": 59, "550 nm": 66, "633 nm": 68, "650 nm": 67}, "permittivity_at_633_nm": {"ε1": -12, "ε2": 27}, "interband_ε2": {"0.5 eV": 125, "0.75 eV": 78, "1 eV": 63, "1.25 eV": 52, "1.5 eV": 34, "2 eV": 26, "3 eV": 14, "5 eV": 6.7}, "plasmonic_quality_−ε1/ε2_at_633_nm": 0.45, "colour_CIELAB": {"L*": 85, "a*": 0, "b*": 6, "C*": 6}, "sunlight_absorbed_by_an_opaque_piece_percent": 31, "daylight_through_a_10_nm_film_percent": 19, "width_of_hyperbolic_range_eV": 0.0, "absorption_of_a_small_sphere_in_water_um2_per_um3": {"400 to 700 nm": 14, "700 to 1350 nm": 3.2}, "mean_interband_ε2_from_800_to_2500_nm": 66}, "structure": {"cell": {"a": 5.063, "c": 4.107}, "sites": [["Cr", "1a", 0, 0, 0], ["Ni", "3j", 0.502, 0.498, 0], ["Ni", "3k", 0.8278, 0.1722, 0.5], ["Rh", "1d", "1/3", "2/3", 0.5]], "relaxed_in": "r²SCAN", "starting_structure": "a calculated one from the Alexandria database"}, "ground_state": {"method": "r²SCAN", "program": "dft", "energy_above_hull_meV_per_atom": 73, "magnetic_order": "ferromagnetic"}, "notes_on_the_results": {"notes": ["The free electrons' plasma energy is 3.67 eV (4.0 across c and 3.0 along c). The plasmon is given for light polarised across c, where the crystal conducts best. That polarisation's ε₁ first rises through zero at 9.15 eV, but with an ε₂ of 2.3 that is too damped to count as a plasmon. With such a loss a zero counts only if its width is under a fifth of its energy, and this one's width is 8.85 eV. That polarisation has no plasmon up to 24 eV.", "For light polarised across c, the ε₂ of the transitions between bands is already over 1 at 0.3 eV, the lowest energy that is looked at, so no onset is given.", "The absorption of a small sphere of it in water has no strong, clear peak between 0.5 and 5 eV, but rises to 78 μm² per μm³ by 5 eV. The sphere's plasmon needs ε₁ near −3.5 and a small ε₂.", "The remaining notes are on the crystal's structure and ground state.", "The ground state leaves out spin–orbit coupling, which is strong on Rh, and can change or remove the moments, and with them the order and any gap."]}, "run_times": {"this_property": ["r²SCAN single point with independent-particle optics (8 atoms, 1,200 k-points, 146 bands, k·p interpolation between the k-points, spin-polarised): 8.0 min on 4 vCPUs (Intel Xeon)."]}}